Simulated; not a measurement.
{"formula": "FeNb2VSe10", "space_group": "Pm", "property": "band gap", "method": {"name": "HSE06, without phonons or spin–orbit coupling", "program": "dft", "known_error": "In our tests HSE06 left no gap in two magnets that are measured to have one of about 1 eV or more."}, "notes": ["The calculation keeps the crystal's symmetry, so it could miss a gap that needs orbitals or charges to order, or atoms to pair.", "The remaining notes are on the crystal's structure and ground state.", "Without a U, r²SCAN+rVV10 can turn an insulating sulfide or selenide with moments into a metal, as r²SCAN did GaV₄S₈ in our tests, though most such metals had no gap in HSE06 either.", "r²SCAN+rVV10 can give a metal moments that are too large, or that the real one lacks, and can choose the wrong order."], "caution": "The crystal's structure or ground state is in some doubt; see the notes after the results.", "structure": {"cell": {"a": 10.473, "b": 3.491, "c": 9.171, "beta": 115.16}, "sites": [["Fe", "1a", 0, 0, 0], ["Nb", "1a", 0.4435, 0, 0.7147], ["Nb", "1b", 0.7179, 0.5, 0.1655], ["V", "1b", 0.1827, 0.5, 0.8914], ["Se", "1a", 0.1728, 0, 0.6825], ["Se", "1a", 0.2548, 0, 0.1064], ["Se", "1a", 0.5941, 0, 0.2819], ["Se", "1a", 0.7144, 0, 0.9497], ["Se", "1a", 0.8446, 0, 0.4002], ["Se", "1b", -0.0085, 0.5, 0.1966], ["Se", "1b", 0.3235, 0.5, 0.4769], ["Se", "1b", 0.4464, 0.5, 0.9305], ["Se", "1b", 0.5722, 0.5, 0.6046], ["Se", "1b", 0.9256, 0.5, 0.7907]], "relaxed_in": "r²SCAN+rVV10", "starting_structure": "a calculated one from the Alexandria database"}, "values": {"band_gap_eV": 0.0}, "ground_state": {"method": "r²SCAN+rVV10", "program": "dft", "energy_above_hull_meV_per_atom": 10, "band_gap_eV": 0.0, "magnetic_order": "antiferromagnetic"}, "notes_on_the_results": {"notes": ["The bands touch, cross or nearly do, so any gap is under 0.05 eV.", "The band edges aren't followed once the gap has closed, so how far the bands overlap or have crossed is unknown.", "The remaining notes are on the crystal's structure and ground state.", "The crystal's relaxation moved far from the starting structure."]}, "run_times": {"this_property": ["HSE06 single point with band energies, 3 runs (28 atoms, 18 k-points, spin-polarised): from 5.4 min (bands at 9 k-points) to 5.8 min (bands at 11 k-points) on 32 vCPUs (AMD EPYC), summing to 17 min.", "PBEsol+U single point, 6 runs (28 atoms, 6 k-points, spin-polarised): 18 to 53 s each on 4 vCPUs (AMD EPYC), summing to 4.5 min.", "PBEsol+U search for the lowest filling of the orbitals (28 atoms, 6 k-points, spin-polarised, light settings): 7.2 min on 16 vCPUs (AMD EPYC).", "Together these used 11 vCPU-hours."]}}